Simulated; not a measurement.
{"molecule": "CuCl(C2Me2)", "what": "The cross section and rate for the ionisation of (2-butyne)chlorocopper by electrons, with its polarisability, in the gas", "formula": "C4H6ClCu", "ligands": {"C2Me2": "2-butyne"}, "about": "Each species is calculated as one molecule in vacuum, in its lowest form found. Molecules are chosen to fill series, and some have never been made.", "series": ["The ions of Cu(C2Me2)X, in the gas", "The ions of CuClL (L neutral), in the gas"], "method": {"structure": "The lowest form found of the neutral, a singlet, from starts that the learned potential OrbMol-v2 proposed. It was relaxed in ωB97X-D3(BJ), in PySCF.", "cross_section": "The binary-encounter-Bethe (BEB) model of Kim and Rudd (Phys. Rev. A 50, 3954), a formula with no fitted constant, on the binding and kinetic energies of Hartree–Fock orbitals from PySCF 2.15.1. Those are in def2-TZVP. The level with the largest share (81%) of the orbital that ωB97X-D3(BJ)'s ion lacks is moved to ωB97M-V's vertical ionisation energy, as is any that lies above that, and the others keep Hartree–Fock's energies, which are often too deep. The rates depend strongly on those levels, so they're rougher than the peak. It's the total over all the ions that a collision gives, but leaves out excitation followed by autoionisation. Orbitals of like energies are listed together. Atoms beyond Ne have that basis uncontracted, and SBKJC core potentials, after Huo and Kim (Chem. Phys. Lett. 319, 576). Ionisation from those cores is left out.", "on_G₀W₀'s_levels": "The same sum, on ωB97X-D3(BJ)'s orbitals in that basis, with their binding energies from PySCF's G₀W₀ (density-fitted, by analytic continuation), and with no level moved. Each estimates a band of the photoelectron spectrum, without spin–orbit coupling, though beyond about 20 eV a real band often breaks up into satellites. Levels that DFT puts deeper than 40 eV only keep DFT's energies, and are marked so. A level's make-up is Löwdin's, in the free atoms' orbitals.", "dipole_and_polarisability": "ωB97M-V without its VV10 term, in PySCF, with all electrons in x2c-TZVPPall and diffuse functions. The polarisability is the electronic part alone, from the dipole in small static fields."}, "checks_against_measurements": ["On 1 measured peak cross section of a transition metal's compound, BEB on Hartree–Fock's levels is off by 0.30 Å² (2.0%), but that is too few to judge. BEB on G₀W₀'s levels is off by 9.7%.", "The rates, and the cross sections away from the peak, aren't checked.", "On 23 measured first photoelectron bands of transition metals' compounds (mostly closed shells), G₀W₀ is off by a mean of 0.25 eV (2.6%) and at most 0.7 eV, which passes the limit of 5% that was set beforehand. Their deeper levels aren't checked.", "On 16 measured polarisabilities (of hydrides, halides, three metallocenes and OsO4), ωB97M-V is off by a mean of 0.31 Å³ (3.6%), which passes the limit of 6% that was set beforehand, as do its trends. It had no case like this one, so this counts as unchecked."], "doubts": ["Some of these results are doubtful; see the notes after them."], "vertical_ionisation_energy_eV": {"ωB97M-V": 8.95, "PBE0-D3(BJ)": 8.73, "r²SCAN-D4": 8.53, "B2GP-PLYP-D3(BJ)": 9.95, "CCSD(T)": 9.25}, "Hartree–Fock_orbitals_[binding_eV,kinetic_eV,electrons]": [[9.9, 44.7, 2, "moved to the ionisation energy"], [10.0, 39.0, 2], [10.6, 70.6, 2], [11.5, 47.6, 2], [11.8, 67.8, 2], [13.7, 220.3, 2], [14.0, 254.2, 4], [14.4, 155.6, 2], [14.6, 217.3, 2], [16.8, 27.8, 4], [17.5, 30.2, 4], [17.6, 37.5, 2], [19.2, 41.0, 2], [26.5, 26.6, 2], [26.6, 30.8, 2], [28.5, 36.7, 2], [30.8, 44.0, 2], [92.5, 137.4, 6], [141.2, 72.1, 2], [307.2, 435.8, 8]], "BEB_cross_section_Å²": {"10 eV": 0.148, "12 eV": 0.819, "15 eV": 2.2, "20 eV": 4.81, "30 eV": 9.17, "50 eV": 13.3, "70 eV": 14.5, "100 eV": 14.5, "200 eV": 12.3, "500 eV": 7.7, "1000 eV": 4.84}, "its_peak": {"eV": 84, "Å²": 14.6}, "BEB_rate_coefficient_for_Maxwellian_electrons_m³_per_s": {"kT = 2 eV": {"value": 4.1e-16, "with_the_methods'_highest_and_lowest_ionisation_energies": [3.2e-16, 4.7e-16]}, "kT = 3 eV": {"value": 3e-15, "with_the_methods'_highest_and_lowest_ionisation_energies": [2.6e-15, 3.3e-15]}, "kT = 5 eV": {"value": 1.8e-14, "with_the_methods'_highest_and_lowest_ionisation_energies": [1.7e-14, 1.9e-14]}, "kT = 10 eV": {"value": 9.5e-14, "with_the_methods'_highest_and_lowest_ionisation_energies": [9e-14, 9.7e-14]}}, "on_G₀W₀'s_levels": {"G₀W₀_levels_[binding_eV,kinetic_eV,electrons,make-up]": [[9.1, 96.6, 2, "67% Cl 3p, 25% Cu 3d"], [9.4, 66.7, 2, "80% Cl 3p"], [9.4, 143.5, 2, "48% Cu 3d, 32% Cl 3p"], [10.3, 259.6, 2, "99% Cu 3d"], [10.4, 190.4, 2, "69% Cu 3d"], [10.6, 83.4, 2, "43% C 2p, 27% Cl 3p"], [10.8, 192.1, 2, "76% Cu 3d"], [10.9, 129.4, 2, "43% Cu 3d, 25% C 2p"], [11.8, 136.5, 2, "51% Cu 3d, 36% C 2p"], [12.6, 88.4, 2, "40% C 2p, 29% Cu 3d"], [15.8, 27.6, 4, "62% C 2p, 34% H 1s"], [16.1, 38.9, 2, "79% C 2p"], [16.2, 27.9, 4, "70% C 2p, 23% H 1s"], [17.4, 40.4, 2, "58% C 2p"], [22.7, 19.8, 2, "80% Cl 3s"], [23.3, 39.1, 2, "35% C 2p, 32% C 2s"], [25.0, 37.7, 2, "53% C 2s, 25% H 1s"], [26.5, 44.4, 2, "76% C 2s"], [79.3, 137.2, 6, "100% Cu 3p", "DFT's"], [123.1, 72.0, 2, "99% Cu 3s", "DFT's"], [281.0, 435.4, 8, "99% C 1s", "DFT's"]], "BEB_cross_section_Å²": {"10 eV": 0.153, "12 eV": 0.861, "15 eV": 2.24, "20 eV": 5.1, "30 eV": 9.8, "50 eV": 14.3, "70 eV": 15.7, "100 eV": 15.9, "200 eV": 13.7, "500 eV": 8.79, "1000 eV": 5.55}, "its_peak": {"eV": 90, "Å²": 16.0}, "BEB_rate_coefficient_for_Maxwellian_electrons_m³_per_s": {"kT = 2 eV": 4.2e-16, "kT = 3 eV": 3.1e-15, "kT = 5 eV": 1.9e-14, "kT = 10 eV": 1e-13}, "agreement": "Its first level, at 9.10 eV, is 2% above ωB97M-V's vertical ionisation energy without its spin–orbit shift. Its peak is 9% above that on Hartree–Fock's levels, and its rate at kT = 3 eV is 4% above theirs."}, "in_ωB97M-V": {"dipole_moment_D": 7.36, "mean_polarisability_Å³": 12.7}, "atoms_in_ωB97X-D3(BJ)_Å": "Cu 0.000 0.000 0.000; Cl -1.213 -0.878 1.470; C 2.347 -0.818 -1.719; C 1.436 0.296 -1.415; C 0.799 1.334 -1.316; C 0.200 2.676 -1.385; H 3.049 -0.515 -2.499; H 2.911 -1.106 -0.831; H 1.788 -1.687 -2.067; H 0.275 3.180 -0.420; H -0.854 2.613 -1.658; H 0.723 3.273 -2.135", "notes_on_the_results": {"doubts": ["The double hybrid lies 1.00 eV outside the other functionals' range for the vertical ionisation energy. Either side may be wrong, as where one determinant describes a species badly."]}, "run_times": ["ωB97X-D3(BJ) relaxations of a neutral species, with its vibrations, and its single points in four functionals and with spin–orbit coupling, and its ions at that structure, its Hartree–Fock orbitals and its dipole in small fields, in PySCF (12 atoms): 663 s on 8 vCPUs (AMD EPYC).", "ωB97X-D3(BJ) single points of a neutral and its cation, with the neutral's Hartree–Fock orbitals and G0W0 levels, in PySCF (12 atoms): 161 s on 4 vCPUs (Intel Xeon)."]}